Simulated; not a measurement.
{"material": "amorphous Si₇₉Li₂₁ oxide", "nominal_atomic_percent": {"Li": 7.82, "O": 62.76, "Si": 29.42}, "how_its_cells_were_made": "The learned potential PET-MAD-S 1.6 cooled 6 melts of about 102 atoms (starting temperature 4300 to 4400 K) at 120 K/ps, with its pressure corrected to DFT's, to 45% of their starting temperature, and then to 300 K in a few ps. VASP, in r²SCAN+rVV10 without spin, then relaxed each glass's atoms and volume at 0 K. Springs kept the hot anions from pairing. So fast a quench leaves more disorder than a real glass has, and the composition may really crystallise or unmix.", "cell": "Number 4 of 6. One cell's values scatter about the glass's.", "atoms_in_the_cell": {"Li": 8, "O": 64, "Si": 30}, "structure": {"method": "A learned potential's quench, last relaxed in r²SCAN+rVV10 by our DFT code.", "cubic_cell_side_angstrom": 11.062, "positions_angstrom": {"Li": [[9.61, 10.88, 0.16], [9.3, 0.16, 7.02], [1.26, 11.0, 7.69], [3.33, 8.87, 8.41], [4.57, 6.59, 2.37], [2.05, 2.75, 7.49], [1.29, 4.32, 9.92], [4.35, 8.34, 5.21]], "O": [[1.65, 9.45, 8.84], [0.43, 6.75, 6.99], [1.67, 6.06, 4.7], [10.98, 3.51, 2.72], [4.04, 2.16, 3.18], [1.3, 7.12, 2.29], [9.17, 2.47, 9.3], [8.71, 2.47, 2.68], [9.27, 7.62, 8.08], [3.12, 7.25, 6.68], [1.37, 5.22, 0.51], [2.48, 1.16, 10.38], [5.43, 2.81, 6.45], [3.77, 6.45, 9.07], [8.77, 4.19, 7.38], [9.2, 6.27, 5.81], [7.07, 4.76, 5.48], [2.31, 3.88, 2.38], [4.92, 1.68, 0.03], [7.52, 6.18, 0.98], [1.04, 10.24, 0.3], [6.72, 3.02, 8.67], [2.44, 5.02, 7.15], [6.35, 3.25, 3.16], [6.81, 1.1, 1.61], [4.48, 4.58, 1.95], [9.46, 3.75, 4.93], [3.63, 7.53, 3.64], [7.67, 8.38, 10.06], [7.59, 9.78, 3.82], [10.2, 9.71, 3.44], [0.58, 10.89, 5.3], [10.15, 6.49, 0.96], [5.7, 9.26, 8.51], [5.12, 5.38, 7.02], [2.38, 1.15, 6.61], [0.73, 3.05, 8.81], [4.13, 2.5, 8.72], [5.95, 9.49, 6.03], [8.66, 9.99, 1.33], [5.61, 0.37, 4.28], [10.18, 8.78, 5.9], [5.15, 7.94, 10.71], [1.46, 2.13, 4.28], [3.55, 6.24, 0.65], [5.69, 5.32, 10.42], [10.69, 0.71, 8.06], [4.5, 10.94, 1.95], [5.81, 0.61, 7.95], [10.16, 9.38, 9.83], [7.55, 0.16, 6.15], [3.0, 11.06, 4.21], [3.16, 3.68, 10.84], [6.02, 10.36, 10.9], [1.34, 8.57, 4.48], [10.91, 1.33, 10.66], [8.64, 7.72, 2.8], [7.2, 3.54, 0.7], [4.58, 4.42, 4.6], [1.39, 1.45, 1.73], [0.98, 7.71, 10.74], [8.11, 10.01, 8.15], [8.93, 5.13, 2.86], [8.17, 4.89, 9.79]], "Si": [[8.84, 8.85, 9.05], [5.55, 2.18, 7.95], [4.28, 0.57, 3.42], [6.59, 10.31, 7.43], [5.56, 0.44, 0.85], [3.74, 5.96, 7.55], [1.89, 0.81, 5.15], [1.77, 6.27, 6.27], [6.17, 9.01, 10.05], [0.74, 9.19, 10.11], [7.15, 4.98, 11.03], [4.77, 3.6, 3.2], [2.95, 4.68, 1.09], [8.63, 4.75, 5.89], [3.67, 2.25, 10.27], [0.69, 6.65, 0.87], [10.01, 7.36, 6.67], [1.3, 2.7, 2.78], [6.74, 10.51, 4.95], [7.26, 2.59, 2.0], [0.04, 9.48, 4.73], [8.84, 6.42, 1.9], [4.57, 6.46, 10.49], [1.22, 0.79, 0.27], [10.71, 1.91, 9.09], [8.22, 3.62, 8.78], [8.76, 9.36, 2.74], [5.58, 4.31, 5.87], [2.06, 7.34, 3.69], [9.52, 3.71, 3.32]]}}, "density": {"method": "The volume that VASP's r²SCAN+rVV10 gave after the learned potential's quench.", "known_error": "It was 4% from the measured density (root mean square) in 45 oxide glasses and dense films.", "g_per_cm3": 2.36}, "thermal_conductivity": {"method": "Calculated by the harmonic theory of Allen and Feldman, in r²SCAN+rVV10 without spin, by our plane-wave PAW DFT code. That relaxed the cell's atoms again at its volume, to 0.003 eV/Å, and found its force constants by perturbation theory, at 500 eV and Γ. They were interpolated to 4×4×4 wavevectors, with the long-ranged forces of the Born charges. A mode's diffusivity sums its couplings to the others by the heat flux, and we gave that sum's delta function a Gaussian's standard deviation of 1.4 meV, which is four spacings of the lower half of the modes. The modes have Bose–Einstein statistics, and the structure is frozen at every temperature. Anharmonicity, the long free paths of sound waves, any electrons' heat and a film's interfaces are left out.", "known_error": "It usually reads low, and it failed its check on films. For about 55 bulk oxide glasses at room temperature, it gave a median 0.8 of the measured value, and 0.65 to 1.1 for eight in ten. About a quarter of those were measured as diffusivities, which we multiplied by our own heat capacities. For 19 oxide and nitride films the median was 0.8 too, but that range was 0.5 to 1.6, and it predicted the changes between one laboratory's films no better than assuming none. In–Zn and In–Ga–Zn oxides read 0.45 to 0.75, and no oxide of Hf or Zr could be checked. Other temperatures are nearly unchecked, and the cold values can be much lower still, as Si₃N₄'s was at 100 K.", "at_300_k_w_per_m_k": 1.02, "along_x_y_and_z_at_300_k_w_per_m_k": [1.06, 0.895, 1.11], "by_temperature_w_per_m_k": {"100 K": 0.488, "150 K": 0.693, "200 K": 0.838, "250 K": 0.944, "300 K": 1.02, "400 K": 1.13, "500 K": 1.2, "600 K": 1.24}}, "dielectric_response": {"method": "Perturbation theory in r²SCAN+rVV10 by our DFT code, on a shifted 2×2×2 mesh, with the ions' part from the harmonic modes at Γ. One soft mode can dominate that part in a cell.", "known_error": "These weren't themselves checked against measurements. In 356 oxide cells both constants were a median 2% above those of a method in VASP, whose static constant erred by about 25% against measured oxides. That one was 1.6 to 1.8 times too high for five of nine films with much La or Zr, and only 0.4 to 0.6 of the four highest measured constants, those of Nb₂O₅, SrTa₂O₆, LaLuO₃ and a bismuth borate.", "electronic_dielectric_constant": 2.29, "static_dielectric_constant": 5.37, "mean_born_charges_e": {"Li": 1.06, "O": -1.64, "Si": 3.22}}, "run_times": ["r²SCAN+rVV10 relaxation, perturbation theory with a field and Allen–Feldman sums in our DFT code (102 atoms): 406 s on 16 vCPUs (AMD EPYC)."]}